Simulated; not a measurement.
{"formula": "CdZr4(PO4)6", "space_group": "R-3", "property": "dielectric response", "method": {"name": "r²SCAN perturbation theory, at 0 K", "program": "dft", "known_error": "In our tests against measurements, in r²SCAN, electronic permittivities under 5, in transition metals' compounds, were typically 10% off (4 crystals), and static ones under 20 were 4% off (85, mostly measured at room temperature)."}, "notes": ["The indices and the reflectance, at normal incidence, hold well below the gap and above the vibrations, and the polarisability is by Clausius and Mossotti's relation. A single permittivity is a mean over directions, and the single index and the reflectance follow from the mean electronic permittivity. The principal indices are listed lowest first, and the birefringence is their spread.", "Tensors have x along a and y in the plane of a and b, and a Born tensor is that of the atom at its site's listed position, with a row for each direction of the field. An element's sites are numbered in the structure's order.", "The listed frequencies are harmonic, at Γ and transverse, with each degenerate set given once. Stability away from Γ wasn't calculated.", "The remaining notes are on the crystal's structure and ground state.", "The gap in r²SCAN is typically 20 to 30% too narrow, by our tests."], "values": {"static_permittivity": 9.07, "electronic_permittivity": 2.94, "ionic_permittivity": 6.13, "refractive_index": 1.71, "principal_refractive_indices": [1.713, 1.713, 1.714], "birefringence": 0.001, "reflectance_below_the_gap": 0.069, "electronic_polarisability_Å3_per_formula_unit": 47.5, "static_permittivity_tensor": [[9.38, 0, 0], [0, 9.38, 0], [0, 0, 8.45]], "electronic_permittivity_tensor": [[2.93, 0, 0], [0, 2.93, 0], [0, 0, 2.94]], "born_charges_e": [{"site": "Cd", "mean": 2.54, "tensor": [[2.27, -0.09, 0], [0.09, 2.27, 0], [0, 0, 3.08]]}, {"site": "Zr1", "mean": 5.43, "tensor": [[5.15, -0.1, 0], [0.1, 5.15, 0], [0, 0, 5.99]]}, {"site": "Zr2", "mean": 5.56, "tensor": [[5.84, -0.06, 0], [0.06, 5.84, 0], [0, 0, 5.0]]}, {"site": "P", "mean": 4.3, "tensor": [[4.4, -0.12, 0.17], [-0.29, 4.64, -0.13], [0.87, 0.17, 3.85]]}, {"site": "O1", "mean": -2.12, "tensor": [[-1.4, 0.74, -0.76], [0.69, -2.49, 1.31], [-0.8, 1.3, -2.47]]}, {"site": "O2", "mean": -1.98, "tensor": [[-1.45, 0.58, 0.61], [0.61, -2.24, -1.11], [0.47, -1.06, -2.23]]}, {"site": "O3", "mean": -2.12, "tensor": [[-1.52, 0.91, 0.3], [1.03, -3.42, -0.81], [0.51, -1.04, -1.42]]}, {"site": "O4", "mean": -2.17, "tensor": [[-2.05, 1.21, -0.25], [1.16, -2.55, 0.39], [-0.35, 0.58, -1.91]]}], "infrared_active_frequencies_cm-1": [68, 91, 117, 130, 154, 154, 186, 190, 228, 229, 253, 257, 279, 300, 318, 320, 374, 417, 420, 438, 543, 556, 573, 574, 629, 648, 949, 1003, 1004, 1060, 1062, 1082, 1151, 1248], "permittivity_that_each_adds": [0.52, 0.03, 0.07, 0.0, 0.26, 0.02, 0.31, 0.16, 0.12, 0.04, 0.17, 0.06, 1.18, 0.22, 1.09, 0.71, 0.11, 0.01, 0.0, 0.01, 0.03, 0.0, 0.0, 0.0, 0.07, 0.0, 0.35, 0.12, 0.1, 0.18, 0.06, 0.08, 0.05, 0.01], "other_optical_frequencies_cm-1": [71, 75, 114, 117, 137, 154, 165, 172, 211, 228, 239, 255, 288, 292, 327, 363, 409, 421, 433, 434, 544, 561, 584, 589, 634, 664, 950, 1007, 1009, 1060, 1073, 1079, 1081, 1215], "highest_polar_longitudinal_frequency_cm-1": 1266}, "structure": {"cell": {"a": 8.901, "c": 22.205}, "sites": [["Cd", "3a", 0, 0, 0], ["Zr", "6c", 0, 0, 0.1479], ["Zr", "6c", 0, 0, 0.3643], ["P", "18f", 0.0113, 0.2936, 0.7463], ["O", "18f", 0.0123, 0.1974, 0.8037], ["O", "18f", 0.0259, 0.202, 0.6909], ["O", "18f", 0.028, 0.208, 0.4133], ["O", "18f", 0.0245, 0.8379, 0.9196]], "relaxed_in": "r²SCAN", "starting_structure": "a calculated one from the Materials Project"}, "ground_state": {"method": "r²SCAN", "program": "dft", "energy_above_hull_meV_per_atom": 0, "magnetic_order": "none"}, "notes_on_the_results": {"notes": ["Of the 6.13 that the ions add to the mean permittivity, 1.18 comes from the vibration at 279 cm⁻¹ (kinetic energy 59% O and 35% Zr), 1.09 from that at 318 cm⁻¹ (73% O and 21% Zr) and 0.71 from that at 320 cm⁻¹ (69% O and 27% Zr). The lowest vibration that adds 0.1 or more is at 68 cm⁻¹ (82% Cd), and adds 0.52. The polar vibrations' mean frequency, weighted by what each adds and taken over inverse squares, is 180 cm⁻¹.", "The lowest optical vibration's kinetic energy is 82% Cd, and the highest one's 66% O and 34% P.", "The structure's symmetry forbids piezoelectricity."]}, "run_times": {"this_property": ["r²SCAN DFPT Γ-point phonons, permittivity and Born charges with their ground state (35 atoms, 25 k-points, further k-points of its own for the field's response): 51 s on 16 vCPUs (AMD EPYC)."]}}